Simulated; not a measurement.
{"formula": "Cu2Se", "space_group": "C2/m", "property": "relaxed structure and formation energy", "method": {"name": "r²SCAN+rVV10", "program": "dft", "known_error": "On layered crystals in our tests, it missed measured formation enthalpies by 0.08 eV per atom and volumes by 1.9% on average. Its competing phases and elements may have used any of our builds. Put on one zero, their energies agreed within 0.13 meV per atom in nine of ten, but about one magnetic run in fifty ended in another state."}, "notes": ["A learned potential took the relaxation's first steps, and DFT finished it. No distortion of lower symmetry was looked for, except any that an order of spins or orbitals brings, so the crystal may be unstable against one.", "The hull is built from a list of measured and predicted phases of these elements, in the same method. Most of those were relaxed by a learned potential and then loosely by DFT, which in a few left the potential's cell as it was.", "In our tests the cohesive energies of 22 transition metals missed by 0.4 eV per atom on average, and a compound carries its elements' errors in proportion.", "The states at the Fermi level are averaged over about 0.1 eV.", "A label such as Cu1 counts that element's sites, in the structure's order.", "The formation energy is relative to fcc Cu and trigonal Se.", "r²SCAN+rVV10 puts Cu's and Ag's filled d levels too high, so such a compound's gap is typically 0.6 to 1.1 eV too narrow, and can close."], "values": {"formation_energy_eV_per_atom": -0.1, "energy_above_hull_meV_per_atom": 52, "cohesive_energy_eV_per_atom": 3.76, "band_gap_eV": 0.0, "states_at_fermi_level_per_eV_per_atom": 0.14, "unenhanced_sommerfeld_coefficient_mJ_per_K2_per_mol_of_atoms": 0.33, "density_g_per_cm3": 7.03, "volume_Å3_per_atom": 16.23, "magnetic_order": "none", "dimensions_of_bonding": 2, "is_polar": false, "nearest_neighbours_Å": {"Cu–Se": 2.41, "Cu–Cu": 2.47}, "neighbours": {"Cu1": "3 Se (1 at 2.41 and 2 at 2.48 Å) and 6 Cu at 2.49 to 2.73 Å", "Cu2": "8 Cu at 2.47 to 2.73 Å and 3 Se (1 at 2.47 and 2 at 2.61 Å) [1 more Se at 3.26 Å]", "Se": "6 Cu at 2.41 to 2.61 Å"}, "lowest_mixture_of_other_formulas": [{"formula": "Cu3Se2", "space_group": "P-42_1m", "share_of_atoms": 0.833, "formation_energy_eV_per_atom": -0.182, "structure_is_from": "the Materials Project"}, {"formula": "Cu", "share_of_atoms": 0.167}], "energy_above_that_mixture_meV_per_atom": 52}, "measured": ["Measured on Cu2Se (cubic, Fm-3m): band gap 1.4 eV (indirect).", "Measured on Cu2Se (phase not stated): band gap 1.2 eV.", "Measured on Cu2Se (phase not stated): band gap 1.4 eV (300 K, indirect).", "Measured on Cu2Se (phase not stated): cohesive energy 3.34 eV per atom (heats of formation).", "Measured on Cu2Se (phase not stated): density 6.84 g/cm³ (294 K).", "Measured on Cu2Se (α, Fm-3m): density 7.1 g/cm³.", "Measured on Cu2Se (berzelianite, Fm-3m): density 6.835 g/cm³ (X-ray).", "Measured on Cu2Se (P21/c): formation enthalpy -59.31 kJ/mol, or -0.2049 eV/atom (powder, 298.15 K, calorimetry).", "Measured on Cu2Se (α): formation enthalpy -59.3 kJ/mol (298.15 K, direct synthesis calorimetry).", "Measured on Cu2Se (phase not stated): formation enthalpy -59 kJ/mol (298 K).", "Measured on Cu2Se (F-43m): volume 16.60 Å³/atom (diffraction)."], "structure": {"cell": {"a": 7.514, "b": 3.819, "c": 6.861, "beta": 98.56}, "sites": [["Cu", "4i", 0.0103, 0, 0.3059], ["Cu", "4i", 0.3375, 0, 0.4365], ["Se", "4i", 0.3111, 0, 0.7914]], "relaxed_in": "r²SCAN+rVV10", "before_relaxation": {"source": "a calculated one from the Alexandria database", "space_group": "C2/m", "cell": {"a": 7.643, "b": 3.854, "c": 7.366, "beta": 98.48}, "sites": [["Cu", "4i", 0.0117, 0, 0.3151], ["Cu", "4i", 0.3374, 0, 0.4401], ["Se", "4i", 0.3078, 0, 0.7756]]}}, "notes_on_the_results": {"notes": ["Through its 3 Se, Cu1 shares an edge with 1 Cu, and corners with 13 Cu (Cu–Se–Cu 61 to 127°). Through its 3 Se, Cu2 shares edges with 3 Cu, and corners with 9 Cu (Cu–Se–Cu 61 to 127°).", "The strongest bonds, judged by their lengths, form layers, and the shortest contact between those is Se–Se at 3.67 Å.", "Another structure of this formula, one from the Materials Project in space group P4_32_12, lies 14 meV per atom above the crystal.", "No lower state came from starting with parallel spins.", "It has no gap, as the valence and conduction bands overlap, by at least 0.58 eV."]}, "run_times": {"relaxation_and_ground_state": ["The learned potential PET-MAD, first guess at the structure, which DFT may not use (6 atoms): 16 s on 4 vCPUs (AMD EPYC).", "r²SCAN+rVV10 single point, 2 runs (6 atoms): 11 s (100 k-points, spin-polarised) and 15 s (375 k-points, light settings) on 4 vCPUs (AMD EPYC).", "r²SCAN+rVV10 single point, 2 runs (6 atoms, 375 k-points, spin-polarised, light settings): 7 to 8 s each on 16 vCPUs (AMD EPYC).", "r²SCAN+rVV10 relaxation, 2 runs (6 atoms): 12 s (384 k-points, 8 steps) and 18 s (1,014 k-points, 5 steps) on 16 vCPUs (AMD EPYC).", "r²SCAN+rVV10 single point with band energies, 3 runs (6 atoms, 500 k-points): from 11 s (bands at 596 k-points) to 19 s (bands at 1,062 k-points) on 16 vCPUs (AMD EPYC), summing to 43 s.", "r²SCAN+rVV10 single point with band energies, 2 runs (6 atoms, 500 k-points): 15 s (bands at 22 k-points) and 16 s (bands at 33 k-points) on 4 vCPUs (AMD EPYC).", "Together these used 28 vCPU-minutes."]}}